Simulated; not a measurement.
{"formula": "CaMg7Ag5", "space_group": "Imm2", "property": "orbital make-up of the electronic states", "method": {"name": "r²SCAN, with Löwdin's projections of the states", "program": "our DFT code", "known_error": "In our tests on 61 crystals, our DFT code and VASP agreed within 0.05 eV on a centre and 1 point on a share nine times in ten, but another choice of orbitals often changes a share by 10 to 60% of itself, and typically moves a centre by 0.1 eV, or by 0.3 for an early metal's d and 0.7 for a metal's p."}, "notes": ["Our DFT code projects the states on free atoms' orbitals, made orthogonal by Löwdin's method, and our own script averages over energy, so counts and shares are approximate.", "A shell's centre is the mean energy of the middle 80% of its filled states, over all its element's atoms, and its marks are the means around their 10% and 90% points. Its count includes its share of the bonds, so a formally empty shell has one too.", "Energies are from the Fermi level, and states are counted down to −12 eV. A shell may have gaps between its marks, so its centre is a mean and needn't be a level. Weight in a distant band can pull a mark far out, and the centre too.", "Densities of states are of both spins, and are converged to about 5%, except beside narrow peaks and in dips. Those at the Fermi level are averaged over about 0.1 eV, so beside a steep edge they take in its tail.", "The empty d shell of Ca is projected on for the shares, and not for the counts.", "The d shell of Ca is wide enough to take in part of the neighbours' states, so its weight at the Fermi level can be too high."], "caution": "Some of these results are doubtful; see the notes after them.", "values": {"filled_shells": {"Ag 4d": {"electrons_per_atom": 9.9, "centre_eV": -5.21, "lower_mark_eV": -6.0, "upper_mark_eV": -4.3}}, "states_at_the_fermi_level_per_eV_per_atom": 0.37, "mean_states_per_eV_per_atom_in_ranges_from_the_fermi_level": {"−1.5 to 0 eV": 0.36, "−0.3 to 0 eV": 0.4, "0 to 0.3 eV": 0.39, "0 to 1.5 eV": 0.35}, "shares_at_the_fermi_level_percent": {"Ca 3d": 14, "Ag 4d": 3, "the rest": 83}, "states_at_the_fermi_level_per_eV_per_atom_of_its_element": {"Ca 3d": 0.68, "Ag 4d": 0.029}}, "structure": {"cell": {"a": 5.62, "b": 9.811, "c": 9.698}, "sites": [["Ca", "2a", 0, 0, 0], ["Mg", "2a", 0, 0, 0.3368], ["Mg", "2a", 0, 0, 0.6486], ["Mg", "2b", 0, 0.5, 0.2716], ["Mg", "4d", 0, 0.2928, 0.5021], ["Mg", "4d", 0, 0.3467, 0.986], ["Ag", "2b", 0, 0.5, 0.7143], ["Ag", "8e", 0.2486, 0.2545, 0.2471]], "relaxed_in": "r²SCAN", "starting_structure": "a calculated one from the Alexandria database"}, "ground_state": {"method": "r²SCAN", "program": "our DFT code", "energy_above_hull_meV_per_atom": 30, "magnetic_order": "none"}, "notes_on_the_results": {"notes": ["Within 1.5 eV of the Fermi level the density of states, per eV and atom and averaged over about 0.1 eV, is highest (0.46) at +0.55 eV. Within 1.5 eV of the Fermi level it is lowest (0.25) at +1.15 eV.", "The rest of the states lies in shells that aren't named, such as most elements' outer s, or in no orbital, as between the atoms. At the Fermi level it is so large that the named shells are a poor description. Most metals' empty p shells aren't projected on, so their neighbours' counts and shares take in part of that weight."]}, "run_times": {"this_property": ["Our DFT code, r²SCAN single point with density of states, 2 runs (13 atoms, 7×7×7 k-mesh, 14×14×14 k-mesh for the density of states): 1.7 to 1.9 min each on 16 vCPUs (AMD EPYC).", "Of these, the runs added for the analysis of the shells (methods run: r²SCAN) used 27 vCPU-minutes.", "Of these, the runs added for the analysis of the Fermi level (methods run: r²SCAN) used 31 vCPU-minutes.", "A calculation may also rest on runs that weren't added for it."]}}